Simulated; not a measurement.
{"material": "amorphous SiO₂/largely crystalline HfO₂ with an oxide layer of 50% B and 50% Lu", "family": "dipole layers between amorphous silica and largely crystalline hafnia", "design": {"dopant": "B", "codopant": "Lu", "share": 50}, "added_cations_1e14_per_cm2": {"B": 3.63, "Lu": 3.63}, "method": "Learned potentials made this structure. NEP89 quenched the two films, and PET-MAD relaxed them, and then, with every mass set to 25 u, melted the middle of the stack at 5000 K, held it at 3200 K for 4.5 ps, cooled it to 1400 K in 9 ps and then to 100 K, and relaxed it. r²SCAN at 500 eV (PAW, Γ point, dipole correction) then relaxed it for up to 12 steps, towards 0.12 eV/Å. Atoms tagged 0 stayed where the potentials put them, and those tagged 2 moved as one body. The undoped stacks' and crystalline oxides' values were calculated beforehand in the DFT code, with the same PAW files. A threshold shift is the vacuum step of a blank, which is the same stack with a layer of HfO₂, less this stack's.", "check_against_measurements": "This method missed its check: for six elements, differences between mean shifts were 0.32 V off, where 0.25 was allowed and predicting no change gives 0.44. That supports a large change's direction, and not its size. The other quantities are unchecked. No measured shift was compared for B. No measured shift was compared for Lu.", "limits": "There is no silicon channel, gate metal or fixed charge, and the layer was put at the interface by hand. The potentials have no explicit long-range electrostatics. PET-MAD's energies favour large dipoles more than r²SCAN's do, so it probably exaggerates differences between layers. The slab's free faces can set its gap. The melt's height is fixed by an assumed volume for each oxide, which the added thickness mostly repeats.", "note": "This is one small glass. Its step scatters from glass to glass by 0.6 to 1.2 V, depending on the layer, so only the mean of many is a prediction. A state's shares are as the DFT code divides it among the atoms, and another division would give other shares.", "zero_of_the_shifts": "The blank only adds HfO₂ to HfO₂, which should shift nothing, yet its vacuum step lies 0.26 ± 0.05 V from that of the stack with no layer, for an unknown cause. So the zero of these shifts is unsure by about that much, and those from the blank were mostly more negative than the measured ones. This layer's mean shift is negative from the blank and positive from the stack with no layer, so the calculation doesn't show which way it moves a threshold.", "threshold_shift_of_all_cells_V": {"mean": -0.141, "standard_error": 0.079, "cells": 125, "mean_from_the_stack_with_no_layer": 0.133}, "r2SCAN": {"vacuum_step_hafnia_less_silica_eV": -0.19, "slab_gap_eV": 4.004, "highest_filled_state_shares": {"O": 0.95, "Si": 0.0, "Hf": 0.04, "Lu": 0.0, "B": 0.0}, "lowest_empty_state_shares": {"O": 0.68, "Si": 0.21, "Hf": 0.03, "Lu": 0.09, "B": 0.0}, "threshold_shift_V": -1.809, "largest_force_left_eV_per_angstrom": 0.119, "dopants": {"B": {"effective_coordination_number": 2.95, "oxygen_bond_angstrom": 1.378, "share_of_its_oxygens_on_Si": 0.0, "share_of_its_oxygens_on_Hf": 0.7}, "Lu": {"effective_coordination_number": 4.99, "oxygen_bond_angstrom": 2.219, "share_of_its_oxygens_on_Si": 0.13, "share_of_its_oxygens_on_Hf": 0.73}}, "Si_O_Si_bridges": 47, "oxygens_on_one_Si": 2, "O_O_bonds": 0}, "HSE06_on_that_structure": {"vacuum_step_hafnia_less_silica_eV": -0.202, "slab_gap_eV": 4.994}, "structure_from_the_learned_potentials": {"cell_angstrom": [10.5, 10.5, 29.0], "elements": "O O O O Si O O Si O O O Si O O Si O O Si O O O O O O O O O O Si O Si O Si O O Si O Si O O O O Si O Si O O Si O O Si Si Si O O Si O O O O O Si Si O Si Si O Si Si Si O O O O O O O O O O O Hf Hf O Hf Hf O O O O O O O O O O O O O Hf O Hf O Hf O O O Hf O O O O Hf O O O O O Hf O Hf O Hf Hf Hf Hf Hf Hf Hf Hf O O O Hf Hf O O Hf O O O Hf O Hf Lu O B O O O O O Lu B O Lu O O B O O O Lu B", "tags": "10111101010011110011001101001001100010001001010101010111000000010100100111211111222121211122212122222212121112221111221211211111212212222222111211111111111111111111", "positions_angstrom": [[1.222, 2.041, 9.934], [8.316, 8.392, 5.595], [4.966, 4.262, 11.926], [1.782, 0.652, 12.082], [1.507, 2.16, 11.522], [8.927, 4.792, 12.351], [6.318, 6.711, 5.416], [4.103, 3.546, 10.674], [1.421, 1.264, 5.67], [6.531, 0.722, 10.479], [6.534, 1.057, 6.095], [5.37, 5.598, 6.108], [4.413, 9.696, 10.488], [4.05, 4.779, 9.622], [8.776, 9.016, 11.663], [0.232, 2.869, 12.198], [9.181, 1.003, 5.736], [1.27, 0.757, 8.967], [7.896, 10.146, 12.405], [8.192, 2.226, 11.921], [0.269, 9.429, 5.871], [5.67, 9.144, 5.903], [8.583, 7.544, 12.335], [3.493, 7.412, 9.41], [2.613, 5.385, 7.711], [6.842, 5.929, 11.23], [7.86, 4.992, 8.272], [8.038, 2.604, 7.453], [5.553, 5.844, 12.207], [3.978, 0.631, 5.871], [2.709, 4.539, 6.327], [9.23, 6.21, 10.175], [3.791, 8.202, 10.824], [3.137, 3.019, 6.624], [5.168, 0.045, 8.168], [8.206, 8.943, 8.495], [1.267, 9.903, 9.809], [0.126, 0.5, 6.254], [1.202, 4.577, 5.735], [2.591, 0.856, 8.04], [2.848, 3.093, 11.705], [9.595, 8.329, 7.916], [6.825, 8.054, 6.178], [4.603, 7.11, 11.739], [2.78, 1.459, 6.539], [4.472, 2.077, 10.0], [8.992, 4.563, 5.933], [8.404, 6.133, 11.576], [10.44, 6.802, 5.942], [4.103, 1.34, 15.328], [10.389, 5.257, 6.415], [1.332, 9.713, 11.423], [3.793, 6.082, 8.552], [10.347, 9.349, 11.897], [9.365, 3.627, 10.04], [7.099, 1.016, 11.991], [3.939, 5.173, 5.439], [8.042, 10.459, 7.93], [7.034, 8.044, 7.806], [0.086, 0.824, 7.866], [4.993, 6.322, 7.509], [9.786, 8.22, 6.301], [7.77, 4.099, 6.923], [8.297, 8.946, 10.104], [9.235, 4.966, 9.142], [5.102, 0.516, 9.747], [6.305, 4.276, 6.264], [5.329, 0.082, 6.545], [9.284, 3.361, 11.644], [7.97, 1.132, 6.818], [10.423, 5.112, 8.05], [2.423, 8.54, 11.659], [7.141, 3.467, 19.584], [9.776, 3.788, 19.884], [5.748, 6.997, 23.53], [9.811, 6.943, 19.903], [7.463, 1.728, 17.734], [7.295, 8.896, 17.81], [4.637, 3.493, 19.861], [9.966, 10.34, 19.956], [8.511, 1.746, 21.767], [1.791, 8.742, 23.156], [4.377, 10.494, 22.057], [4.697, 0.007, 19.975], [9.624, 3.496, 22.056], [6.985, 5.353, 15.475], [5.789, 5.24, 21.574], [6.112, 3.462, 15.24], [1.962, 5.319, 17.62], [6.358, 9.684, 15.783], [8.19, 6.992, 23.582], [2.938, 10.493, 23.58], [3.262, 5.244, 21.768], [1.011, 9.739, 15.804], [0.497, 6.995, 23.528], [1.858, 3.519, 19.65], [5.748, 3.493, 23.531], [0.54, 8.742, 21.571], [2.938, 3.493, 23.584], [1.79, 5.243, 23.156], [8.189, 10.493, 23.58], [7.043, 8.742, 23.157], [1.998, 8.341, 17.348], [1.791, 1.741, 23.156], [1.921, 6.996, 19.66], [0.539, 5.244, 21.57], [1.961, 10.278, 19.212], [0.737, 8.693, 19.454], [4.593, 6.984, 19.924], [3.261, 1.745, 21.767], [8.513, 8.743, 21.767], [8.51, 5.244, 21.766], [0.223, 5.312, 15.982], [9.799, 8.644, 18.012], [4.634, 5.366, 17.858], [9.902, 3.297, 16.41], [8.189, 3.495, 23.583], [5.789, 1.735, 21.574], [5.826, 8.865, 19.459], [0.538, 1.734, 21.572], [5.973, 5.162, 19.397], [7.078, 7.321, 16.192], [7.041, 1.742, 23.158], [8.491, 7.032, 18.199], [3.38, 6.958, 18.247], [0.754, 5.241, 19.451], [1.047, 1.596, 19.449], [8.707, 3.414, 18.212], [4.376, 3.494, 22.06], [6.007, 1.685, 19.453], [2.938, 6.993, 23.581], [5.789, 8.741, 21.573], [4.835, 1.596, 17.808], [9.627, 10.494, 22.055], [7.041, 5.243, 23.158], [3.261, 8.743, 21.767], [0.498, 3.495, 23.526], [4.376, 6.995, 22.057], [5.749, 10.494, 23.529], [0.497, 10.494, 23.528], [7.2, 0.003, 19.644], [8.752, 0.021, 18.252], [7.062, 6.965, 19.526], [9.627, 6.994, 22.055], [3.214, 0.1, 17.269], [7.373, 5.079, 17.603], [1.131, 8.407, 16.258], [8.884, 5.416, 15.165], [5.959, 1.433, 13.037], [5.936, 5.85, 13.762], [0.665, 7.278, 15.676], [0.558, 1.454, 15.264], [3.33, 3.51, 18.089], [0.402, 2.767, 15.605], [9.893, 1.718, 18.402], [6.134, 1.294, 16.024], [9.869, 5.454, 17.85], [4.484, 8.679, 17.932], [6.838, 8.658, 16.46], [1.241, 3.767, 15.12], [9.297, 0.127, 16.245], [2.098, 1.828, 17.712], [4.594, 2.723, 13.889], [0.038, 0.272, 15.775]]}, "structure_after_r2SCAN": {"cell_angstrom": [10.5, 10.5, 29.0], "elements": "O O O O Si O O Si O O O Si O O Si O O Si O O O O O O O O O O Si O Si O Si O O Si O Si O O O O Si O Si O O Si O O Si Si Si O O Si O O O O O Si Si O Si Si O Si Si Si O O O O O O O O O O O Hf Hf O Hf Hf O O O O O O O O O O O O O Hf O Hf O Hf O O O Hf O O O O Hf O O O O O Hf O Hf O Hf Hf Hf Hf Hf Hf Hf Hf O O O Hf Hf O O Hf O O O Hf O Hf Lu O B O O O O O Lu B O Lu O O B O O O Lu B", "tags": "10111101010011110011001101001001100010001001010101010111000000010100100111211111222121211122212122222212121112221111221211211111212212222222111211111111111111111111", "positions_angstrom": [[1.219, 2.048, 9.918], [8.316, 8.392, 5.595], [4.983, 4.253, 11.82], [1.748, 0.657, 12.055], [1.483, 2.167, 11.509], [8.818, 4.759, 12.285], [6.318, 6.711, 5.416], [4.09, 3.534, 10.617], [1.421, 1.264, 5.67], [6.49, 0.714, 10.487], [6.534, 1.057, 6.095], [5.37, 5.598, 6.108], [4.359, 9.703, 10.458], [4.045, 4.776, 9.583], [8.743, 8.996, 11.67], [0.214, 2.905, 12.154], [9.181, 1.003, 5.736], [1.27, 0.757, 8.967], [7.857, 10.122, 12.401], [8.204, 2.17, 11.872], [0.269, 9.429, 5.871], [5.67, 9.144, 5.903], [8.539, 7.52, 12.318], [3.436, 7.429, 9.355], [2.613, 5.385, 7.711], [6.819, 5.963, 11.07], [7.86, 4.992, 8.272], [8.038, 2.604, 7.453], [5.54, 5.851, 12.058], [3.978, 0.631, 5.871], [2.709, 4.539, 6.327], [9.258, 6.208, 10.168], [3.735, 8.21, 10.774], [3.137, 3.019, 6.624], [5.168, 0.045, 8.168], [8.206, 8.943, 8.495], [1.239, 9.904, 9.804], [0.126, 0.5, 6.254], [1.202, 4.577, 5.735], [2.591, 0.856, 8.04], [2.842, 3.094, 11.664], [9.595, 8.329, 7.916], [6.825, 8.054, 6.178], [4.56, 7.095, 11.627], [2.78, 1.459, 6.539], [4.442, 2.066, 9.955], [8.992, 4.563, 5.933], [8.365, 6.13, 11.527], [10.44, 6.802, 5.942], [4.05, 1.28, 15.052], [10.389, 5.257, 6.415], [1.296, 9.711, 11.42], [3.793, 6.082, 8.552], [10.312, 9.34, 11.888], [9.351, 3.608, 10.002], [7.083, 0.997, 11.991], [3.939, 5.173, 5.439], [8.042, 10.459, 7.93], [7.034, 8.044, 7.806], [0.086, 0.824, 7.866], [4.993, 6.322, 7.509], [9.786, 8.22, 6.301], [7.77, 4.099, 6.923], [8.282, 8.943, 10.1], [9.235, 4.966, 9.142], [5.076, 0.509, 9.739], [6.305, 4.276, 6.264], [5.329, 0.082, 6.545], [9.247, 3.343, 11.602], [7.97, 1.132, 6.818], [10.423, 5.112, 8.05], [2.386, 8.535, 11.638], [7.232, 3.411, 19.192], [9.884, 3.69, 19.475], [5.818, 6.946, 23.116], [9.879, 6.903, 19.493], [7.522, 1.688, 17.3], [7.349, 8.853, 17.402], [4.721, 3.451, 19.442], [10.018, 10.291, 19.533], [8.58, 1.695, 21.354], [1.86, 8.692, 22.742], [4.447, 10.443, 21.643], [4.761, -0.043, 19.553], [9.694, 3.445, 21.643], [7.007, 5.334, 15.246], [5.859, 5.19, 21.16], [5.976, 3.502, 15.034], [2.022, 5.277, 17.189], [6.317, 9.634, 15.414], [8.26, 6.941, 23.168], [3.008, 10.443, 23.167], [3.332, 5.193, 21.355], [1.037, 9.689, 15.398], [0.567, 6.945, 23.114], [1.954, 3.488, 19.241], [5.818, 3.442, 23.118], [0.61, 8.691, 21.157], [3.008, 3.442, 23.17], [1.86, 5.192, 22.742], [8.259, 10.442, 23.166], [7.112, 8.692, 22.744], [2.042, 8.319, 16.963], [1.861, 1.691, 22.742], [1.987, 6.949, 19.247], [0.609, 5.193, 21.156], [2.012, 10.262, 18.84], [0.804, 8.661, 19.052], [4.657, 6.926, 19.506], [3.331, 1.694, 21.354], [8.582, 8.692, 21.353], [8.58, 5.194, 21.352], [0.32, 5.266, 15.633], [9.869, 8.598, 17.592], [4.713, 5.333, 17.438], [10.0, 3.252, 16.002], [8.259, 3.444, 23.17], [5.858, 1.685, 21.16], [5.893, 8.824, 19.055], [0.608, 1.684, 21.158], [6.042, 5.119, 19.005], [7.008, 7.279, 15.82], [7.111, 1.691, 22.744], [8.576, 6.986, 17.838], [3.45, 6.916, 17.838], [0.842, 5.19, 19.057], [1.085, 1.579, 19.046], [8.784, 3.353, 17.821], [4.446, 3.444, 21.646], [6.085, 1.646, 19.049], [3.008, 6.942, 23.168], [5.859, 8.691, 21.16], [4.897, 1.553, 17.423], [9.697, 10.444, 21.641], [7.111, 5.193, 22.744], [3.331, 8.693, 21.353], [0.568, 3.445, 23.112], [4.446, 6.945, 21.643], [5.818, 10.444, 23.116], [0.567, 10.443, 23.114], [7.271, -0.035, 19.228], [8.806, -0.032, 17.826], [7.135, 6.94, 19.144], [9.697, 6.944, 21.641], [3.277, 0.06, 16.915], [7.446, 5.06, 17.297], [1.171, 8.371, 15.875], [8.913, 5.415, 14.935], [5.981, 1.445, 13.063], [5.916, 5.89, 13.588], [0.729, 7.234, 15.29], [0.607, 1.406, 14.83], [3.42, 3.447, 17.674], [0.5, 2.713, 15.21], [9.947, 1.66, 17.97], [6.18, 1.252, 15.605], [9.944, 5.382, 17.482], [4.548, 8.619, 17.529], [6.811, 8.612, 16.091], [1.375, 3.704, 14.749], [9.328, 0.087, 15.807], [2.137, 1.794, 17.311], [4.435, 2.78, 13.755], [0.078, 0.225, 15.35]]}, "run_times": ["melt and quench of 2 cells with the learned potential PET-MAD, 64 runs (164 atoms): 3,859 to 5,714 s each on 4 vCPUs (AMD EPYC, Intel Xeon).", "r²SCAN relaxation, 127 runs (164 atoms): 118 to 786 s each on 16 vCPUs (AMD EPYC, Intel Xeon).", "HSE06 single point, 4 runs (164 atoms): 453 to 815 s each on 16 vCPUs (AMD EPYC, Intel Xeon)."]}